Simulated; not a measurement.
{"series": "A metal's adatom takes a ligand from the terrace and desorbs (the metal and its face: Ru on Ru(0001); the element that it takes: F; the atoms of that element that it already has: 1; its other ligands, which are O atoms: 0)", "what_changes": "the atoms of that element on the cell's terrace", "about": "These values are gathered from the members' own records, and the series may have further members that aren't given here. A pair of members is compared in the methods that have both. The methods disagree on it if two put it in opposite orders, each by more than any stated margin, and it's otherwise too close to tell if one is within that margin. Signs are counted likewise. A percentage is null where the mean size is within the margin. Agreement between methods doesn't show that they're right.", "quantities": [{"quantity": "the barrier to the ligand's uptake, from the lowest earlier minimum, in eV", "methods_and_checks": ["Plane-wave PAW DFT on slabs in the DFT code, with no zero-point terms. A learned potential proposed the structures, r²SCAN+rVV10 converged them, and any other method is a single point on those. This sort of step hasn't been checked against measurements. In a related check of 14 measured bonds of H, O, Cl and I atoms to metals, r²SCAN+rVV10 overbound by a mean 12% (28% in the four with a halogen), where RPBE erred by 5%. RPBE has no dispersion term, so can put a state that dispersion binds, as it does a large adsorbed molecule, far too high. The methods' agreement is therefore also counted without it. Each member's path starts from just one arrangement. So a difference of several tenths of an eV, or as much as a barrier itself, may only reflect the side from which the ligand comes, or a missed path."], "members": [{"member": "1", "note": "Its own record lists a doubt. The barrier counts from before a move of 1.6 Å to the path's start, whose own saddle wasn't located.", "r²SCAN+rVV10": 0.55, "rev-vdW-DF2": 0.53, "RPBE": 0.53}, {"member": "4", "note": "Its own record lists a doubt.", "r²SCAN+rVV10": 0.43, "rev-vdW-DF2": 0.44, "RPBE": 0.45}], "agreement": {"margin": 0.03, "all methods but RPBE": {"on_each_member's_sign": {"agree": 2, "disagree": 0}, "on_each_pair's_order": {"agree": 1, "disagree": 0}}, "all methods": {"on_each_member's_sign": {"agree": 2, "disagree": 0}, "on_each_pair's_order": {"agree": 1, "disagree": 0}}, "rev-vdW-DF2 against r²SCAN+rVV10": {"on_each_member's_sign": {"agree": 2, "disagree": 0}, "on_each_pair's_order": {"agree": 1, "disagree": 0}, "mean_difference": -0.005, "mean_absolute_difference_as_percent_of_the_mean_size": 3.1, "mean_absolute_difference_in_changes_between_members_as_percent_of_their_mean_size": 25.0}, "RPBE against r²SCAN+rVV10": {"on_each_member's_sign": {"agree": 2, "disagree": 0}, "on_each_pair's_order": {"agree": 1, "disagree": 0}, "mean_difference": 0.0, "mean_absolute_difference_as_percent_of_the_mean_size": 4.1, "mean_absolute_difference_in_changes_between_members_as_percent_of_their_mean_size": 33.3}}}, {"quantity": "the reaction energy of the ligand's uptake, to the lowest adsorbed product found, in eV", "methods_and_checks": ["Plane-wave PAW DFT on slabs in the DFT code, with no zero-point terms. A learned potential proposed the structures, r²SCAN+rVV10 converged them, and any other method is a single point on those. This sort of step hasn't been checked against measurements. In a related check of 14 measured bonds of H, O, Cl and I atoms to metals, r²SCAN+rVV10 overbound by a mean 12% (28% in the four with a halogen), where RPBE erred by 5%. RPBE has no dispersion term, so can put a state that dispersion binds, as it does a large adsorbed molecule, far too high. The methods' agreement is therefore also counted without it."], "members": [{"member": "1", "note": "Its own record lists a doubt. r²SCAN+rVV10 chose that product, and in rev-vdW-DF2 and RPBE the path's end is lower.", "r²SCAN+rVV10": 0.29}, {"member": "4", "note": "Its own record lists a doubt. r²SCAN+rVV10 chose that product, and in RPBE the path's end is lower.", "r²SCAN+rVV10": 0.09, "rev-vdW-DF2": 0.3, "RPBE": 0.4}]}, {"quantity": "the desorption energy of the lowest adsorbed product found, in eV", "methods_and_checks": ["Plane-wave PAW DFT on slabs in the DFT code, with no zero-point terms. A learned potential proposed the structures, r²SCAN+rVV10 converged them, and any other method is a single point on those. This sort of step hasn't been checked against measurements. In a related check of 14 measured bonds of H, O, Cl and I atoms to metals, r²SCAN+rVV10 overbound by a mean 12% (28% in the four with a halogen), where RPBE erred by 5%. RPBE has no dispersion term, so can put a state that dispersion binds, as it does a large adsorbed molecule, far too high. The methods' agreement is therefore also counted without it."], "members": [{"member": "1", "note": "Its own record lists a doubt. r²SCAN+rVV10 chose that product, and in rev-vdW-DF2 and RPBE the path's end is lower.", "r²SCAN+rVV10": 3.98, "rev-vdW-DF2": 4.1, "RPBE": 2.74}, {"member": "4", "note": "Its own record lists a doubt. r²SCAN+rVV10 chose that product, and in RPBE the path's end is lower.", "r²SCAN+rVV10": 3.96, "rev-vdW-DF2": 4.07, "RPBE": 2.7}], "agreement": {"margin": 0.03, "all methods but RPBE": {"on_each_member's_sign": {"agree": 2, "disagree": 0}, "on_each_pair's_order": {"agree": 0, "disagree": 0, "too_close_to_tell": 1}}, "all methods": {"on_each_member's_sign": {"agree": 2, "disagree": 0}, "on_each_pair's_order": {"agree": 0, "disagree": 0, "too_close_to_tell": 1}}, "rev-vdW-DF2 against r²SCAN+rVV10": {"on_each_member's_sign": {"agree": 2, "disagree": 0}, "on_each_pair's_order": {"agree": 0, "disagree": 0, "too_close_to_tell": 1}, "mean_difference": 0.115, "mean_absolute_difference_as_percent_of_the_mean_size": 2.9, "mean_absolute_difference_in_changes_between_members_as_percent_of_their_mean_size": null}, "RPBE against r²SCAN+rVV10": {"on_each_member's_sign": {"agree": 2, "disagree": 0}, "on_each_pair's_order": {"agree": 0, "disagree": 0, "too_close_to_tell": 1}, "mean_difference": -1.25, "mean_absolute_difference_as_percent_of_the_mean_size": 31.5, "mean_absolute_difference_in_changes_between_members_as_percent_of_their_mean_size": null}}}, {"quantity": "the reaction energy, to the product in the gas, in eV", "methods_and_checks": ["Plane-wave PAW DFT on slabs in the DFT code, with no zero-point terms. A learned potential proposed the structures, r²SCAN+rVV10 converged them, and any other method is a single point on those. This sort of step hasn't been checked against measurements. In a related check of 14 measured bonds of H, O, Cl and I atoms to metals, r²SCAN+rVV10 overbound by a mean 12% (28% in the four with a halogen), where RPBE erred by 5%. RPBE has no dispersion term, so can put a state that dispersion binds, as it does a large adsorbed molecule, far too high. The methods' agreement is therefore also counted without it."], "members": [{"member": "1", "note": "Its own record lists a doubt.", "r²SCAN+rVV10": 4.26, "rev-vdW-DF2": 4.57, "RPBE": 3.31}, {"member": "4", "note": "Its own record lists a doubt.", "r²SCAN+rVV10": 4.05, "rev-vdW-DF2": 4.37, "RPBE": 3.1}], "agreement": {"margin": 0.03, "all methods but RPBE": {"on_each_member's_sign": {"agree": 2, "disagree": 0}, "on_each_pair's_order": {"agree": 1, "disagree": 0}}, "all methods": {"on_each_member's_sign": {"agree": 2, "disagree": 0}, "on_each_pair's_order": {"agree": 1, "disagree": 0}}, "rev-vdW-DF2 against r²SCAN+rVV10": {"on_each_member's_sign": {"agree": 2, "disagree": 0}, "on_each_pair's_order": {"agree": 1, "disagree": 0}, "mean_difference": 0.315, "mean_absolute_difference_as_percent_of_the_mean_size": 7.6, "mean_absolute_difference_in_changes_between_members_as_percent_of_their_mean_size": 4.8}, "RPBE against r²SCAN+rVV10": {"on_each_member's_sign": {"agree": 2, "disagree": 0}, "on_each_pair's_order": {"agree": 1, "disagree": 0}, "mean_difference": -0.95, "mean_absolute_difference_as_percent_of_the_mean_size": 22.9, "mean_absolute_difference_in_changes_between_members_as_percent_of_their_mean_size": 0.0}}}]}